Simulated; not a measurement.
{"formula": "Sr2Ag3Sn4Ge", "space_group": "P-4m2", "property": "plasma frequency and Fermi velocity", "method": {"name": "r²SCAN", "program": "The DFT code and BoltzTraP2 26.3.1", "known_error": "In our tests on 28 metals, its plasma frequencies missed the measured ones by 13% in the median and were mostly too high, most of all in the magnets Fe and FeSn, at 1.7 and 2.6 times the measured."}, "notes": ["BoltzTraP2 interpolated the bands from 1350 irreducible k-points. The sums over the Fermi surface are at 300 K, without spin–orbit coupling. The plasma frequency is Drude's, unscreened. All electrons are taken to have one mean free path λ, which isn't calculated. Correlations that make electrons heavier are left out."], "values": {"plasma_frequency_eV": 3.39, "rms_fermi_velocity_1e5_m_per_s": 5.79, "resistivity_times_mean_free_path_1e-16_ohm_m2": 28.4, "lowest_plasma_frequency_eV": 1.63, "highest_plasma_frequency_eV": 3.99, "resistivity_times_mean_free_path_along_best_axis_1e-16_ohm_m2": 21.5, "resistivity_times_mean_free_path_along_worst_axis_1e-16_ohm_m2": 78.8}, "structure": {"cell": {"a": 4.681, "c": 11.756}, "sites": [["Sr", "2g", 0, 0.5, 0.247], ["Ag", "1a", 0, 0, 0], ["Ag", "2g", 0, 0.5, 0.6394], ["Sn", "1c", 0.5, 0.5, 0.5], ["Sn", "1d", 0, 0, 0.5], ["Sn", "2g", 0, 0.5, 0.8684], ["Ge", "1b", 0.5, 0.5, 0]], "relaxed_in": "r²SCAN", "starting_structure": "a calculated one from the Alexandria database"}, "ground_state": {"method": "r²SCAN", "program": "dft", "energy_above_hull_meV_per_atom": 49, "magnetic_order": "none"}, "notes_on_the_results": {"notes": ["The plasma frequency is 3.99 eV in the ab plane and 1.63 along c, with a root mean square of 3.39. On their own k-mesh, these sums have 0.34 states per eV and atom at the Fermi level.", "The resistivity times λ is 21.5 × 10⁻¹⁶ Ω m² in the ab plane and 78.8 along c, with a harmonic mean of 28.4."]}, "run_times": {"this_property": ["r²SCAN single point with band energies (10 atoms, 196 k-points, bands at 40 k-points): 27 s on 4 vCPUs (AMD EPYC).", "r²SCAN single point with band energies, 8 runs (10 atoms, 196 k-points): from 14 s (bands at 92 k-points) to 77 s (bands at 1,350 k-points) on 16 vCPUs (AMD EPYC), summing to 4.8 min.", "BoltzTraP2, band interpolation and Boltzmann transport, 5 runs (10 atoms, 5 bands): from 3 s (40 irreducible k-points) to 17 s (1,350 irreducible k-points) on 4 vCPUs (AMD EPYC), summing to 35 s.", "Together these used 80 vCPU-minutes."]}}